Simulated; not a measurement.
{"fragment": "CH3CH2I", "formula": "C2H5I", "covered_by": "N(CH3)2*, 5 in the cell, or 4.5 a nm²", "face": "Mo(110)", "about": "Part of a network of reactions for the thermal atomic layer deposition of Mo on itself. The slab was cut from the crystal at rev-vdW-DF2's lattice (a = 3.149 Å), and is 6.7 Å thick, with its lowest 50% of atoms held. In rev-vdW-DF2's tests of this slab with Cl, CO and an adatom, a finer k-mesh than the energies' moved an energy of adsorption by up to 0.03 eV (1.5%), a wider cell (where the site was the same) by 0.02 eV (0.8%), and more held layers by 0.02 eV (0.9%), where the percentages are of those energies' mean size. ", "method": "Plane-wave PAW DFT in our DFT code. rev-vdW-DF2 made the structures and vibrations, from starts that learned potentials proposed, and r²SCAN+rVV10, optB88-vdW and RPBE are single points on those structures. optB88-vdW is close kin to rev-vdW-DF2, so their agreement shows little. RPBE has no dispersion, so it binds large fragments too weakly, to the slab and to each other. A star marks what is adsorbed. Energies are electronic, with no zero-point energy unless they say so. PET-MAD ran with D3 dispersion. The slab is Mo64, with its lowest 32 atoms held, in a cell of 1.12 nm² by 25 Å, with a dipole correction. Its k-mesh is 2×2 shifted for structures and 3×3 for energies, which are extrapolated from a Gaussian smearing of 0.2 eV. Each energy had a search for lower electronic states. rev-vdW-DF2's also tested for a magnet, and the other methods have spin only where it found one. In a bond or a structure the slab's atoms are marked (s) and the layer's (l), and z is from the slab's highest atom under the layer alone. Atoms count as bonded within 1.22 times the sum of their covalent radii plus 0.1 Å, and hollows of different stacking aren't told apart. Wavenumbers are with the slab held still, so by the reduced mass the stretch of a bond to one of its atoms is too low, by up to about half where that atom is much the lighter. The layer is held still too, so the stretch of a heavy atom's bond to one of its light atoms can be several times too low. The layer's copies are spectators, and whatever the equation names is added to them. Every structure has that same count, which stay whole on the slab but are arranged anew, and its energy is taken against the layer alone, as its own search arranged it, which needn't be the lowest way. What is added can squeeze the spectators into the rest of a small cell, which can cost more than on a wide face at this coverage. Only a metal atom that is added, bare or in a complex, may bond to spectators, and not if one of its ligands is their like. Any other bond to one counts as another species, and so as another step. Whether such a layer would form, or last at a process's temperature, isn't tested here.", "the_layer_alone_in_rev-vdW-DF2": {"copies_by_their_bonds": {"N to 2 Mo": 3, "H to 1 Mo; N to 2 Mo": 2}}, "known_errors": ["Against 9 binding energies of H, O and small molecules on Ru, Rh and Ir, derived from measurements, the mean absolute error was 0.33 eV (29% of the mean size) in rev-vdW-DF2, 0.49 (43%) in r²SCAN+rVV10, 0.33 (29%) in optB88-vdW and 0.29 (25%) in RPBE. In rev-vdW-DF2, all of them were too strong. RPBE's error is mostly that of NH₃ and two alkanes, which it binds too weakly or not at all. In rev-vdW-DF2, 7 differences between them of over 0.2 eV (0.61 on average) were 25% off, and 100% had the right sign. So rev-vdW-DF2 missed our pass mark (0.2 eV and 25%, with differences under 50% off and 85% right in sign). Trends between faces are barely tested. No measured case had a halogen, a precursor or a large ligand, or was on Mo or a compound.", "That check is of clean faces. Among spectators only two values were checked, water's binding among O on Ru and CO's barrier to burning among O on Rh (with 0.44 of a layer, against the measured 0.5), and the mean absolute error was 0.18 eV (20% of the mean size) in rev-vdW-DF2, 0.33 (37%) in r²SCAN+rVV10, 0.18 (21%) in optB88-vdW and 0.27 (30%) in RPBE. These are too few for a pass.", "A lower arrangement may exist. A fragment that is no step's reactant has seldom had such a start.", "Of 161 random states and tops on covered faces, a search twice as long from another seed found one lower by over 0.1 eV for 29 (18%), by 1.12 eV at most, and only a higher one for 25. It found one for 1 of the 2 that had none.", "In 14 random cases with no spin in the narrower cells, VASP's r²SCAN+rVV10 gave the saddles' heights over their two ends within 0.008 eV of this program's on average (1.0% of their mean size), and 0.04 eV at worst."], "search": "The learned potential PET-MAD relaxed 72 starts, and then 32 changes to the lowest. Some were set aside, as it broke up (1 start). Another learned potential relaxed the lowest again. DFT relaxed 5 of the proposed structures.", "reaction": "CH3CH2I(g) → CH3CH2I*", "its_energy_eV": {"covered": {"rev-vdW-DF2": -0.6, "r²SCAN+rVV10": -0.71, "optB88-vdW": -0.72, "RPBE": 0.66, "range": "1.38 eV, 205% of their mean size (0.12 eV without RPBE)", "signs": "differ, but only by RPBE's"}, "clean": {"rev-vdW-DF2": -1.41, "r²SCAN+rVV10": -1.55, "optB88-vdW": -1.41, "RPBE": -0.56}}, "rise_from_the_clean_face_eV": {"rev-vdW-DF2": 0.81, "r²SCAN+rVV10": 0.84, "optB88-vdW": 0.69, "RPBE": 1.21, "range": "0.52 eV, 59% of their mean size (0.15 eV without RPBE)", "signs": "agree"}, "in_rev-vdW-DF2": {"bonded": "I to 1 Mo", "bonded_on_the_clean_face": "I to 2 Mo", "bonds_to_the_slab_Å": {"I8–Mo(s)": [2.75]}, "own_bonds_Å": {"C1–H2": 1.1, "C1–H3": 1.1, "C1–H4": 1.1, "C1–C5": 1.51, "C5–H6": 1.09, "C5–H7": 1.1, "C5–I8": 2.33}, "bader_charge_e": -0.16, "bader_charges_e": {"C1": 0.04, "H2": 0.0, "H3": -0.0, "H4": -0.0, "C5": -0.13, "H6": 0.02, "H7": 0.01, "I8": -0.09}, "work_function_eV": {"the_layer_alone": 3.07, "with_it": 2.93}, "wavenumbers_cm-1": "41 48 56 84 96 109 202 215 341 681 871 910 1017 1091 1197 1355 1415 1434 1438 2914 2970 2999 3003 3076", "to_the_nearest_spectators_Å": ["H6–H(l) 2.26", "I8–H(l) 2.87", "I8–H(l) 2.90"], "structure_Å": "C1 0.00 0.00 5.37; H2 -0.05 -0.73 6.20; H3 -0.51 0.91 5.71; H4 1.06 0.25 5.21; C5 -0.63 -0.56 4.13; H6 -0.10 -1.42 3.69; H7 -1.71 -0.78 4.22; I8 -0.52 1.06 2.47; Mo(s) -0.84 0.67 -0.24; H(l) -1.53 -2.76 2.55; H(l) -1.44 3.72 1.93; H(l) 2.21 1.80 3.10"}, "doubts": ["Some of these results are doubtful; see the notes after them."], "notes_on_the_results": {"doubts": ["CH3CH2I* had the program's warning on its electronic state: density in vacuum."]}, "run_times": ["a search for a fragment's layers with the learned potential PET-MAD (136 atoms): 2,316 s on 16 vCPUs (AMD EPYC).", "anneals by molecular dynamics, and relaxations with a learned potential, and not DFT (109 atoms): 113 s on one shared H100.", "relaxations with a learned potential, and not DFT, 2 runs (109 to 117 atoms): 2 s each on one shared H100.", "rev-vdW-DF2 relaxation of a slab in our DFT code, 10 runs (109 to 117 atoms): 74 to 468 s each on 16 vCPUs (AMD EPYC, Intel Xeon).", "rev-vdW-DF2 single point on a slab in our DFT code, with a search for lower electronic states, 3 runs (109 to 117 atoms): 50 to 1,040 s each on 16 vCPUs (AMD EPYC, Intel Xeon).", "a search for a fragment's poses with the learned potential PET-MAD (72 atoms): 280 s on 16 vCPUs (AMD EPYC).", "a search for a fragment's poses among spectators with the learned potential PET-MAD (117 atoms): 620 s on 16 vCPUs (AMD EPYC).", "r²SCAN+rVV10 single point on a slab in our DFT code, with a search for lower electronic states, 2 runs (109 to 117 atoms): 133 to 158 s each on 16 vCPUs (AMD EPYC).", "optB88-vdW single point on a slab in our DFT code, with a search for lower electronic states, 2 runs (109 to 117 atoms): 53 to 189 s each on 16 vCPUs (AMD EPYC, Intel Xeon).", "RPBE single point on a slab in our DFT code, with a search for lower electronic states, 2 runs (109 to 117 atoms): 45 to 160 s each on 16 vCPUs (AMD EPYC, Intel Xeon).", "rev-vdW-DF2 force constants of an adsorbate by finite differences in our DFT code, 2 runs (117 atoms): 438 to 1,312 s each on 16 vCPUs (AMD EPYC, Intel Xeon)."]}